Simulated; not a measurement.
{"formula": "Cs2Mg3F8", "space_group": "C2/m", "property": "Bader charges", "method": {"name": "r²SCAN, with Bader's analysis of the density", "program": "our DFT code", "known_error": "In our tests on over 100 crystals, our DFT code's and VASP's mean charges of an element differed by 0.01 e in the median, and by about 0.3 e at most, in perchlorates, where our DFT code's match a calculation with all the electrons."}, "notes": ["A Bader charge is not an oxidation state: in a salt it's usually smaller, and in an alloy it also counts how the atoms share the space.", "Our own script averages the atoms' charges, and gives any maximum of the density on a bond between two like atoms of a non-metal or metalloid to those atoms.", "The remaining notes are on the crystal's structure and ground state.", "The gap of a halide in r²SCAN is typically 25 to 35% too narrow, by our tests."], "structure": {"cell": {"a": 13.899, "b": 6.264, "c": 5.337, "beta": 108.28}, "sites": [["Cs", "4i", 0.2745, 0, 0.8171], ["Mg", "2a", 0, 0, 0], ["Mg", "4h", 0, 0.2581, 0.5], ["F", "4i", 0.0781, 0, 0.3952], ["F", "4i", 0.4104, 0, 0.5202], ["F", "8j", 0.0771, 0.2158, 0.8748]], "relaxed_in": "r²SCAN", "starting_structure": "a calculated one from the Alexandria database"}, "values": {"mean_charges_e": {"Cs": 0.92, "Mg": 1.79, "F": -0.9}, "mean_basin_volumes_Å3": {"Cs": 35.9, "Mg": 4.6, "F": 16.3}}, "ground_state": {"method": "r²SCAN", "program": "our DFT code", "energy_above_hull_meV_per_atom": 46, "magnetic_order": "none"}, "notes_on_the_results": {"notes": ["The basins leave out 2% of the cell, where the density is under 0.001 electrons per bohr³."]}, "run_times": {"this_property": ["Our DFT code, r²SCAN single point with Bader charges (13 atoms, 160 k-points): 14 s on 4 vCPUs (AMD EPYC)."]}}